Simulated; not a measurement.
{"formula": "TiV2Cr2", "space_group": "Cmcm", "property": "altermagnetism and spin splitting", "method": {"name": "r²SCAN", "program": "dft", "known_error": "Its classing of a given order agreed with a second analysis for all 137 antiferromagnets in our tests, so it is as sure as the calculated order and structure."}, "notes": ["In the calculated order, spins are opposed in all of the Cr1–V1 pairs at 2.51 Å and in all of the Cr2–V2 pairs at 2.55 Å. An element's sites are numbered as they come in the structure. The real crystal's pattern can be another.", "The remaining notes are on the crystal's structure and ground state.", "r²SCAN puts the magnetic metals Cr, Fe and Co too low in energy beside many of their compounds, so one that has been made can seem unstable, most of all where that element is among its competing phases.", "r²SCAN can give a metal moments that are too large, or that the real one lacks, and can choose the wrong order."], "structure": {"cell": {"a": 3.02, "b": 21.211, "c": 4.299}, "sites": [["Ti", "4c", 0, 0.1491, 0.25], ["V", "4c", 0, 0.7577, 0.25], ["V", "4c", 0, 0.9493, 0.25], ["Cr", "4c", 0, 0.352, 0.25], ["Cr", "4c", 0, 0.5463, 0.25]], "relaxed_in": "r²SCAN", "starting_structure": "a calculated one from the Alexandria database"}, "values": {"is_altermagnet": false, "largest_spin_moment_within_a_sphere_μB": 2.1}, "ground_state": {"method": "r²SCAN", "program": "dft", "energy_above_hull_meV_per_atom": 65, "magnetic_order": "antiferromagnetic"}, "notes_on_the_results": {"notes": ["It isn't an altermagnet, since a translation takes one spin's atoms to the other's, which makes the two spins' bands the same at every k-point. None of the orders that were searched is one."]}}